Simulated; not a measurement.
{"fragment": "CO", "formula": "CO", "face": "NiSi₂(111)", "about": "Part of a network of reactions for the thermal atomic layer deposition of NiSi2 on itself. The slab was cut from the crystal at rev-vdW-DF2's lattice (a = 5.437 Å), and is 10.9 Å thick, with its lowest 50% of atoms held and Si outermost. In rev-vdW-DF2 it had the lowest surface energy of 18 endings of 9 low-index faces that aren't polar, each in its smallest cell, at chemical potentials midway between those of the film's equilibria with its two neighbouring solids. In rev-vdW-DF2's tests of this slab with Cl, CO and an adatom, a finer k-mesh than the energies' moved an energy of adsorption by up to 0.02 eV (2.5%), a wider cell (where the site was the same) by 0.009 eV (1.1%), and more held layers by 0.01 eV (1.2%), where the percentages are of those energies' mean size.", "method": "Plane-wave PAW DFT. rev-vdW-DF2 made the structures and vibrations, from starts that learned potentials proposed, and r²SCAN+rVV10, optB88-vdW and RPBE are single points on those structures. optB88-vdW is close kin to rev-vdW-DF2, so their agreement shows little, and RPBE has no dispersion, so it binds large fragments too weakly. A star marks what is adsorbed. Each fragment is alone in its cell on a clean face, where a film that grows is crowded and rough. Energies are electronic, with no zero-point energy unless they say so. The slab is Ni36Si72, with its lowest 54 atoms held, in a cell of 1.15 nm² by 27.5 Å, with a dipole correction. Its k-mesh is 2×2 shifted for structures and 3×3 shifted for energies, which are extrapolated from a Gaussian smearing of 0.2 eV. Each energy had a search for lower electronic states. rev-vdW-DF2's also tested for a magnet, and the other methods have spin only where it found one. Free molecules and solids were relaxed in rev-vdW-DF2 too, in cells and meshes of their own, and each method has one cutoff for them and the slab. Atoms count as bonded within 1.22 times the sum of their covalent radii plus 0.1 Å, and hollows of different stacking aren't told apart. Wavenumbers are with the slab held still, so by the reduced mass the stretch of a bond to one of its atoms is too low, by up to about half where that atom is much the lighter.", "search": "The learned potential PET-MAD relaxed 40 starts, which were made by docking it at random sites. It then tried 16 changes to the lowest. Another learned potential relaxed 48 more starts. DFT relaxed 5 of the proposed structures.", "known_errors": ["Against 9 binding energies of H, O and small molecules on Ru, Rh and Ir, derived from measurements, the mean absolute error was 0.33 eV (29% of the mean size) in rev-vdW-DF2, 0.49 (43%) in r²SCAN+rVV10, 0.33 (29%) in optB88-vdW and 0.29 (25%) in RPBE. In rev-vdW-DF2, all of them were too strong. RPBE's error is mostly that of NH₃ and two alkanes, which it binds too weakly or not at all. In rev-vdW-DF2, 7 differences between them of over 0.2 eV (0.61 on average) were 25% off, and 100% had the right sign. So rev-vdW-DF2 missed our pass mark (0.2 eV and 25%, with differences under 50% off and 85% right in sign). Trends between faces are barely tested. No measured case had a halogen, a precursor or a large ligand, or was on Mo or a compound.", "A random 75 early fragments were searched again, about three times as hard and from another seed. In rev-vdW-DF2 that found a state over 0.1 eV lower (3% of a mean formation energy) in 6 of them, by at most 0.8 eV. The larger ones among them had had about 50 to 65 starts on PET-MAD, where later ones have 112."], "adsorption_energy_eV": {"reaction": "CO(g) → CO*", "rev-vdW-DF2": -0.26, "r²SCAN+rVV10": -0.31, "optB88-vdW": -0.27, "RPBE": 0.03, "range": "0.34 eV, 156% of their mean size (0.05 eV without RPBE)", "signs": "too near zero to tell"}, "formation_energy_eV": {"reaction": "CH4(g) + H2O(g) → CO* + 3 H2(g)", "rev-vdW-DF2": 2.49, "r²SCAN+rVV10": 2.76, "optB88-vdW": 2.37, "RPBE": 2.75, "range": "0.39 eV, 15% of their mean size (0.39 eV without RPBE)", "signs": "agree"}, "desorption": {"about": "Whole, by detailed balance with an ideal gas, assuming that every collision sticks with no barrier, on 15 sites a nm². It may react sooner. The adsorbate's atoms vibrate harmonically on a rigid slab, with imaginary modes and those under 50 cm⁻¹ raised to that, which understates the entropy of what is loosely bound.", "°C": [200, 300, 400], "rev-vdW-DF2_zero_point_change_on_adsorbing_eV": 0.05, "free_energy_of_adsorption_at_10_Pa_eV": {"rev-vdW-DF2": [0.84, 1.06, 1.28], "r²SCAN+rVV10": [0.79, 1.01, 1.23], "optB88-vdW": [0.84, 1.06, 1.27]}, "log10_rate_constant_per_s": {"rev-vdW-DF2": [13.1, 13.5, 13.7], "r²SCAN+rVV10": [12.6, 13.0, 13.3], "optB88-vdW": [13.1, 13.4, 13.6], "range": [0.5, 0.5, 0.4]}, "unbound_at_this_structure_or_too_weakly_bound_for_a_rate_in": ["RPBE"]}, "in_rev-vdW-DF2": {"bonded": "C to 1 Si", "bonds_to_the_slab_Å": {"C1–Si(s)": [1.85]}, "own_bonds_Å": {"C1–O2": 1.15}, "bader_charge_e": -0.5, "bader_charges_e": {"C1": 0.54, "O2": -1.04}, "work_function_eV": {"clean": 4.74, "with_it": 4.73}, "largest_move_of_a_slab_atom_Å": 0.04, "wavenumbers_cm-1": "34 37 294 298 348 1951", "poses_and_their_eV_above_it_on_the_structures_mesh": [["C to 1 Si", 0.0], ["C to 1 Ni and 1 Si", 0.05], ["no bond to the slab", 0.12], ["C to 1 Ni and 2 Si; O to 1 Si", 0.23]], "structure_Å": "C1 0.00 0.00 1.80; O2 -0.02 0.01 2.96; Si(s) 0.04 -0.02 -0.04"}, "run_times": ["a search for a fragment's poses with the learned potential PET-MAD (110 atoms): 289 s on 16 vCPUs (AMD EPYC).", "relaxations with a learned potential, and not DFT (110 atoms): 8 s on one shared H100.", "rev-vdW-DF2 relaxation of a slab, 6 runs (108 to 110 atoms): 33 to 190 s each on 16 vCPUs (AMD EPYC).", "rev-vdW-DF2 single point on a slab, with a search for lower electronic states, 4 runs (108 to 110 atoms): 26 to 613 s each on 16 vCPUs (AMD EPYC).", "r²SCAN+rVV10 single point on a slab, with a search for lower electronic states, 2 runs (108 to 110 atoms): 128 to 241 s each on 16 vCPUs (AMD EPYC).", "optB88-vdW single point on a slab, with a search for lower electronic states, 2 runs (108 to 110 atoms): 47 to 112 s each on 16 vCPUs (AMD EPYC).", "RPBE single point on a slab, with a search for lower electronic states, 2 runs (108 to 110 atoms): 45 to 80 s each on 16 vCPUs (AMD EPYC).", "rev-vdW-DF2 force constants of an adsorbate by finite differences in the DFT code (110 atoms): 218 s on 16 vCPUs (AMD EPYC)."]}